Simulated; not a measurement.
{"formula": "C8H7CuO2S", "space_group": "Pc", "property": "effective masses", "method": {"name": "r²SCAN+rVV10 without spin–orbit coupling or phonons, as the bare bands' conductivity masses, averaged over each edge's carriers at 300 K", "program": "The DFT code and BoltzTraP2 26.3.1"}, "notes": ["A carrier's mass is the harmonic mean over directions.", "The distance to the next band is the least at one k-point, among the states within 0.1 eV of the edge.", "Values are capped at 50 mₑ. A heavier mass is only rough, and the interpolation's noise can make it far too light.", "The remaining notes are on the crystal's structure and ground state.", "r²SCAN+rVV10 puts Cu's and Ag's filled d levels too high, so such a compound's gap is typically 0.6 to 1.1 eV too narrow, and can close."], "caution": "Some of these results are doubtful; see the notes after them.", "structure": {"cell": {"a": 3.854, "b": 19.069, "c": 6.259, "beta": 125.39}, "sites": [["Cu", "2a", 0.0205, 0.0213, 0.0108], ["H", "2a", 0.0019, 0.4349, -0.0034], ["H", "2a", 0.1183, 0.2447, 0.2334], ["H", "2a", 0.2067, 0.3063, 0.9194], ["H", "2a", 0.2166, 0.1196, 0.3698], ["H", "2a", 0.3374, 0.4658, 0.3279], ["H", "2a", 0.3027, 0.1809, 0.0571], ["H", "2a", 0.7758, 0.4638, 0.1631], ["C", "2a", 0.0458, 0.438, 0.1842], ["C", "2a", 0.1104, 0.3577, 0.4913], ["C", "2a", 0.1585, 0.2829, 0.5677], ["C", "2a", 0.1601, 0.2302, 0.4137], ["C", "2a", 0.208, 0.2652, 0.8002], ["C", "2a", 0.2129, 0.1606, 0.4896], ["C", "2a", 0.2602, 0.1956, 0.8765], ["C", "2a", 0.2657, 0.1432, 0.723], ["O", "2a", 0.0763, 0.3664, 0.2674], ["O", "2a", 0.1032, 0.4057, 0.6163], ["S", "2a", 0.3613, 0.0554, 0.8407]], "relaxed_in": "r²SCAN+rVV10", "starting_structure": "a measured one from the Crystallography Open Database"}, "values": {"electron_mass_mₑ": 1.2, "electron_masses_by_direction_mₑ": {"at 3° from the normal to the ab plane": 0.54, "at 3° from a": 1.4, "along b": "over 50"}, "electron_mass_within_layers_mₑ": 0.78, "electron_density_of_states_mass_mₑ": 1.5, "effective_density_of_conduction_states_at_300_K_per_cm3": 4.7e+19, "conduction_bottom_at": "Γ", "distance_to_the_next_conduction_band_eV": 0.31, "hole_mass_mₑ": 0.9, "hole_masses_by_direction_mₑ": {"at 4° from a": 0.37, "at 4° from the normal to the ab plane": 1.6, "along b": "over 50"}, "hole_mass_within_layers_mₑ": 0.6, "hole_density_of_states_mass_mₑ": 1.4, "effective_density_of_valence_states_at_300_K_per_cm3": 4e+19, "valence_top_at": "Γ", "distance_to_the_next_valence_band_eV": 1.06}, "ground_state": {"method": "r²SCAN+rVV10", "program": "dft", "energy_above_hull_meV_per_atom": 201, "magnetic_order": "none"}, "notes_on_the_results": {"notes": ["Electrons, whose edge lies at Γ: 0.54 mₑ at 3° from the normal to the ab plane, 1.42 at 3° from a and 870 along b, with a harmonic mean of 1.17. Within the layers the mass runs from 0.54 mₑ at 3° from the normal to the ab plane to 1.42 at 3° from a, with a harmonic mean of 0.78. Their density-of-states mass, with all bands and valleys, is 1.51 mₑ. At the edge's own wavevector, the next band lies 0.40 eV higher. Among the states within 0.1 eV of the edge, that vertical distance falls to about 0.31 eV.", "Holes, whose edge lies at Γ: 0.37 mₑ at 4° from a, 1.62 at 4° from the normal to the ab plane and 320 along b, with a harmonic mean of 0.90. Within the layers the mass runs from 0.37 mₑ at 4° from a to 1.62 at 4° from the normal to the ab plane, with a harmonic mean of 0.60. Their density-of-states mass, with all bands and valleys, is 1.37 mₑ. At the edge's own wavevector, the next band lies 1.16 eV lower. Among the states within 0.1 eV of the edge, that vertical distance falls to about 1.06 eV.", "The gap of these bands, 1.27 eV, is well under HSE06's with spin–orbit coupling, 2.22, so their edges may be other states than the real ones, or have other shapes.", "The remaining notes are on the crystal's structure and ground state.", "Its volume ends 6% smaller than in the measured structure from which it began. The calculation leaves out thermal and zero-point expansion."], "on_the_method": {"known_error": "These bands' gap is far from HSE06's, which our tests don't cover, and a light band's mass can then be off by a factor of two or more."}}, "run_times": {"this_property": ["r²SCAN+rVV10 single point with band energies, 5 runs (38 atoms, 24 k-points): from 20 s (bands at 63 k-points) to 47 s (bands at 320 k-points) on 16 vCPUs (AMD EPYC), summing to 3.0 min.", "BoltzTraP2, band interpolation and Boltzmann transport (38 atoms, 4 bands, 443 irreducible k-points): 4 s on 4 vCPUs (AMD EPYC).", "Together these used 48 vCPU-minutes."]}}